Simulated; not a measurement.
{"formula": "BiMn2O2(AsO4)", "space_group": "Pnma", "property": "magnetic ground state among collinear orders", "method": {"name": "r²SCAN+U (U = 1.7 eV on Mn)", "program": "dft", "known_error": "On oxides and halides with a U in our tests, it told rightly whether a magnet has a net moment or is an antiferromagnet in 158 of 184, missed measured ordered moments by 0.3 μB on average, and gave an order to 10 of 11 that really have none. Its competing phases and elements may have used one too. Put on one zero, their energies agreed within 0.13 meV per atom in nine of ten, but about one magnetic run in fifty ended in another state."}, "notes": ["The moments are spins alone, and a site's is that within a sphere whose radius is about 0.4 of its atom's shortest bond.", "A label such as Mn1 counts that element's sites, in the structure's order.", "The values with spin–orbit coupling rest on a further run, with no atom moved and the spins started along c. All the others leave it out.", "In our tests on oxides, the gap in r²SCAN with a U missed measured ones by 0.5 eV on average, and was about as often too wide as too narrow.", "With spin–orbit coupling a gap in r²SCAN+U is usually too narrow, so it needn't be nearer the real one than the gap without."], "caution": "Some of these results are doubtful; see the notes after them.", "values": {"magnetic_order": "antiferromagnetic", "kind_of_order_is_decided_in_this_method": true, "net_moment_μB_per_formula_unit": 0.0, "site_moments_μB": {"Mn1": [4.15, -4.15], "Mn2": [4.17, -4.17]}, "with_spin_orbit": {"sizes_of_spin_moments_μB": {"Mn": 4.16}}, "without_it_on_the_same_k_points": {"sizes_of_spin_moments_μB": {"Mn": 4.16}}, "list_of_orders": [{"order": "the ground state's order (spins opposed in all of the Mn1–Mn2 pairs at 3.30 Å, all at 3.64 Å, none at 4.75 Å and all of the Mn2–Mn2 pairs at 6.22 Å)", "energy_meV_per_magnetic_atom": -12.5}, {"order": "spins opposed in all of the Mn1–Mn2 pairs at 3.30 Å, half at 3.64 Å, half at 4.75 Å and none of the Mn2–Mn2 pairs at 6.22 Å", "energy_meV_per_magnetic_atom": -11.0}, {"order": "spins opposed in all of the Mn1–Mn2 pairs at 3.30 Å, half at 3.64 Å, half at 4.75 Å and all of the Mn2–Mn2 pairs at 6.22 Å", "energy_meV_per_magnetic_atom": -11.0}, {"order": "parallel spins", "energy_meV_per_magnetic_atom": 0}]}, "structure": {"cell": {"a": 12.355, "b": 5.5, "c": 8.226}, "sites": [["Bi", "4c", 0.0911, 0.25, 0.0165], ["Mn", "4c", 0.3984, 0.25, 0.1929], ["Mn", "4c", 0.4084, 0.25, 0.7926], ["As", "4c", 0.1975, 0.25, 0.4659], ["O", "4c", 0.2373, 0.25, 0.2694], ["O", "4c", 0.306, 0.25, 0.5881], ["O", "8d", 0.0074, 0.5041, 0.8349], ["O", "8d", 0.1212, 0.503, 0.4923]], "relaxed_in": "r²SCAN+U (U = 1.7 eV on Mn)", "starting_structure": "a calculated one from the Materials Cloud three-dimensional crystals database, as copied in the data set Massive Atomic Diversity"}, "ground_state": {"method": "r²SCAN+U", "program": "dft", "energy_above_hull_meV_per_atom": 4}, "notes_on_the_results": {"notes": ["By their coarse meshes of k-points, the list's energies can be several meV off.", "Spins are opposed in all of the Mn1–Mn2 pairs at 3.30 Å and in all at 3.64 Å. The spins form (101) layers 1.3 to 2.8 Å apart, two up and two down.", "This is the lowest state found from 54 collinear starts. The list's distances and energies, per Mn, are from rougher runs with fewer k-points, on the structure relaxed from parallel spins. With the full k-points, and relaxed only where that promised a gain, this state lies 12.4 meV per Mn below parallel spins. Relaxing this order promised next to no gain, so its structure is the one to which the parallel start relaxed. The list leaves out further states, from −11.0 up.", "The ground state's band edges weren't searched for again with spin–orbit coupling, so its gap with that may be too wide."]}}